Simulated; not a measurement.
{"formula": "Fe(CF3SO3)2·6H2O", "space_group": "P-1", "property": "refractive index and optical absorption", "method": {"name": "r²SCAN+U+rVV10 by independent particles, moved to HSE06's gap, without excitons, local fields, phonons or spin–orbit coupling", "program": "dft", "known_error": "We have no test on magnets, and in our tests on 54 other crystals with direct gaps over 1.2 eV, it missed the refractive index measured below the gap by 3% on average."}, "notes": ["In a magnet one shift for all transitions is crude, and those within an ion's own shell, which colour many such crystals, are missing.", "The onsets share the error of HSE06's gap. In our tests on 44 magnetic insulators of 3d metals, HSE06 missed the measured gap, mostly an edge of absorption, by 0.7 eV on average, and was usually too wide.", "The remaining notes are on the crystal's structure and ground state.", "In our tests on oxides, the gap in r²SCAN with a U missed measured ones by 0.5 eV on average, and was about as often too wide as too narrow.", "r²SCAN+U+rVV10 can choose the wrong magnetic order, or give one to a crystal that really has none.", "With a U, an order of the d orbitals can distort a crystal far more than it really does."], "caution": "The crystal's structure or ground state is in some doubt; see the notes after the results.", "values": {"refractive_index_at_long_wavelengths": 1.5, "electronic_permittivity": 2.24, "refractive_index_at_589_nm": 1.51, "refractive_index_at_589_nm_by_polarisation": {"nearly perpendicular to the ab plane": 1.47, "at 4° from b": 1.52, "along a": 1.53}, "birefringence_at_long_wavelengths": 0.063, "birefringence_at_589_nm": 0.065, "abbe_number": 73, "onset_of_direct_absorption_at_1_per_μm_eV": 7.23, "onset_above_band_gap_eV": 2.78, "onset_of_direct_absorption_at_10_per_μm_eV": 8.15, "direct_absorption_at_589_nm_per_μm": 0, "efficiency_of_an_ideal_solar_cell_0.5_μm_thick_by_direct_absorption_percent": 0.0}, "structure": {"cell": {"a": 6.47, "b": 6.602, "c": 9.273, "alpha": 74.31, "beta": 69.9, "gamma": 88.3}, "sites": [["Fe", "1a", 0, 0, 0], ["H", "2i", 0.0935, 0.4171, 0.8253], ["H", "2i", 0.1215, 0.814, 0.7714], ["H", "2i", 0.1343, 0.1776, 0.1803], ["H", "2i", 0.1368, 0.6543, 0.1739], ["H", "2i", 0.437, 0.9137, 0.8962], ["H", "2i", 0.4423, 0.1603, 0.8452], ["C", "2i", 0.2729, 0.237, 0.4565], ["S", "2i", 0.4468, 0.3991, 0.2564], ["O", "2i", 0.0006, 0.9035, 0.8007], ["O", "2i", 0.0361, 0.6801, 0.1144], ["O", "2i", 0.3287, 0.6187, 0.7438], ["O", "2i", 0.3458, 0.0328, 0.9058], ["O", "2i", 0.3685, 0.6096, 0.2485], ["O", "2i", 0.3972, 0.2992, 0.1484], ["F", "2i", 0.0613, 0.2695, 0.4779], ["F", "2i", 0.3039, 0.0341, 0.4658], ["F", "2i", 0.3254, 0.2878, 0.5694]], "relaxed_in": "r²SCAN+U+rVV10 (U = 2.5 eV on Fe)", "starting_structure": "a measured one from the Crystallography Open Database"}, "ground_state": {"method": "r²SCAN+U+rVV10", "program": "dft", "energy_above_hull_meV_per_atom": 122, "magnetic_order": "ferromagnetic", "kind_of_order_is_decided_in_this_method": false}, "notes_on_the_results": {"notes": ["Every transition is moved up by 0.67 eV, which makes the least direct gap 4.45 eV, as in HSE06. That is also its band gap, to within 0.02 eV.", "The transition across r²SCAN+U+rVV10's least direct gap, at Γ, is forbidden or nearly so: its Kane energy 2|p|²/m is under 0.01 eV. No transition at that point up to 3.0 eV higher has a mean Kane energy of 1 eV.", "Direct absorption that is under 1 per μm, but can still matter in a thick piece, begins at the least direct gap of 4.45 eV.", "Some polarisation reaches 1 per μm at 7.07 eV, and at 7.35 eV all of them do, a spread of 0.28 eV. The first polarisation lies at 28° from b and the last at 8° from c, 80° apart.", "Up to 11 eV, the mean ε₂, smoothed by 0.1 eV, has a peak of 2.4 at 10.5 eV.", "The remaining notes are on the crystal's structure and ground state.", "Its volume ends 13% smaller than in the measured structure from which it began. The calculation leaves out thermal and zero-point expansion.", "The crystal's relaxation began in space group C2/m with 35 atoms in the primitive cell, and didn't keep that symmetry.", "The magnetic order is undecided, since the lowest states are too close to rank with confidence."]}, "run_times": {"this_property": ["HSE06 single point with band energies (35 atoms, 18 k-points, bands at 6 k-points, spin-polarised): 39 s on 16 vCPUs (AMD EPYC).", "r²SCAN+U+rVV10 single point with independent-particle optics (35 atoms, 120 k-points, 60-point k-mesh for the optics, 174 bands, k·p interpolation between the k-points, spin-polarised): 2.0 min on 16 vCPUs (Intel Xeon).", "r²SCAN+U+rVV10 single point with independent-particle optics (35 atoms, 120 k-points, 1 k-point for the optics, 59 empty bands, spin-polarised): 94 s on 16 vCPUs (AMD EPYC).", "Together these used 68 vCPU-minutes."]}}